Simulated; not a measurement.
{"formula": "Ca2H3Br", "space_group": "P-3m1", "property": "Bader charges", "method": {"name": "r²SCAN, with Bader's analysis of the density", "program": "our DFT code", "known_error": "In our tests on over 100 crystals, our DFT code's and VASP's mean charges of an element differed by 0.01 e in the median, and by about 0.3 e at most, in perchlorates, where our DFT code's match a calculation with all the electrons."}, "notes": ["A Bader charge is not an oxidation state: in a salt it's usually smaller, and in an alloy it also counts how the atoms share the space.", "Our own script averages the atoms' charges, and gives any maximum of the density on a bond between two like atoms of a non-metal or metalloid to those atoms.", "The remaining notes are on the crystal's structure and ground state.", "The gap in r²SCAN is typically 20 to 30% too narrow, by our tests."], "values": {"mean_charges_e": {"Ca": 1.5, "H": -0.72, "Br": -0.82}, "mean_basin_volumes_Å3": {"Ca": 13.2, "H": 10.1, "Br": 33.4}}, "structure": {"cell": {"a": 3.894, "c": 6.855}, "sites": [["Ca", "2d", "1/3", "2/3", 0.185], ["H", "1a", 0, 0, 0], ["H", "2d", "1/3", "2/3", 0.8512], ["Br", "1b", 0, 0, 0.5]], "relaxed_in": "r²SCAN", "starting_structure": "a calculated one from the Materials Project"}, "ground_state": {"method": "r²SCAN", "program": "our DFT code", "energy_above_hull_meV_per_atom": 14, "magnetic_order": "none"}, "run_times": {"this_property": ["Our DFT code, r²SCAN single point with Bader charges (6 atoms, 450 k-points): 5 s on 4 vCPUs (AMD EPYC)."]}}